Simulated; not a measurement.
{"formula": "RbNaRuO3", "space_group": "C2/c", "property": "electric field gradients and quadrupole couplings", "method": {"name": "r²SCAN", "program": "dft", "known_error": "In our tests on 74 crystals, 83 quadrupole couplings of various elements lay typically 10% from the measured ones, and within 25% four times in five, though small ones can be far off."}, "notes": ["The gradients are for atoms at rest. Vzz is the tensor's principal value of largest size. A coupling is the size of eQVzz/h, for the isotope's tabulated quadrupole moment Q (Stone, IAEA, INDC(NDS)-0833, 2021). A site's number counts its element's sites in the structure's order."], "caution": "Some of these results are doubtful; see the notes after them.", "values": {"sites": {"Rb": {"Vzz_1e21_V_per_m2": 5.57, "asymmetry": 0.66, "isotope": "87Rb", "quadrupole_coupling_size_MHz": 18.0, "highest_NQR_line_MHz": 9.61}, "Na": {"Vzz_1e21_V_per_m2": 0.54, "asymmetry": 0.88, "Vzz_axis": "at 90° to its shortest bond (to O)", "isotope": "23Na", "quadrupole_coupling_size_MHz": 1.37, "highest_NQR_line_MHz": 0.768}, "Ru": {"Vzz_1e21_V_per_m2": -29.9, "asymmetry": 0.16, "isotope": "101Ru", "quadrupole_coupling_size_MHz": 332, "highest_NQR_line_MHz": 99.2}, "O1": {"Vzz_1e21_V_per_m2": -13.5, "asymmetry": 0.44, "isotope": "17O", "quadrupole_coupling_size_MHz": 8.36, "highest_NQR_line_MHz": 2.42}, "O2": {"Vzz_1e21_V_per_m2": 5.95, "asymmetry": 0.23, "isotope": "17O", "quadrupole_coupling_size_MHz": 3.68, "highest_NQR_line_MHz": 1.09}}}, "structure": {"cell": {"a": 5.756, "b": 11.107, "c": 5.748, "beta": 100.85}, "sites": [["Rb", "4e", 0, 0.2325, 0.25], ["Na", "4e", 0, 0.9221, 0.25], ["Ru", "4e", 0, 0.5484, 0.25], ["O", "4e", 0, 0.7149, 0.25], ["O", "8f", 0.21, 0.4652, 0.4872]], "relaxed_in": "r²SCAN", "starting_structure": "a calculated one from the Alexandria database"}, "ground_state": {"method": "r²SCAN", "program": "dft", "energy_above_hull_meV_per_atom": 57, "magnetic_order": "none"}, "notes_on_the_results": {"notes": ["Where the asymmetry is near 1, Vzz's sign and axis say little.", "The remaining notes are on the crystal's structure and ground state.", "At its size, the gap in r²SCAN is typically 20 to 40% too narrow, by our tests, and can be under half the real one."]}, "run_times": {"this_property": ["r²SCAN single point with electric field gradients (12 atoms, 200 k-points): 26 s on 4 vCPUs (Intel Xeon)."]}}